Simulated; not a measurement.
{"material": "amorphous SiO₂/largely crystalline HfO₂ with an oxide layer of 75% Tc and 25% Na", "family": "dipole layers between amorphous silica and largely crystalline hafnia", "design": {"dopant": "Na", "codopant": "Tc", "share": 75}, "added_cations_1e14_per_cm2": {"Na": 1.81, "Tc": 5.44}, "method": "Learned potentials made this structure. NEP89 quenched the two films, and PET-MAD relaxed them, and then, with every mass set to 25 u, melted the middle of the stack at 5000 K, held it at 3200 K for 4.5 ps, cooled it to 1400 K in 9 ps and then to 100 K, and relaxed it. r²SCAN at 500 eV (PAW, Γ point, dipole correction) then relaxed it for up to 12 steps, towards 0.12 eV/Å. Atoms tagged 0 stayed where the potentials put them, and those tagged 2 moved as one body. The undoped stacks' and crystalline oxides' values were calculated beforehand in the DFT code, with the same PAW files. A threshold shift is the vacuum step of a blank, which is the same stack with a layer of HfO₂, less this stack's. In trials with Tc alone, no chain of bonds joined the silica to the hafnia in 8 of 11 cells. The shift of such a cell is that of two separate faces with the oxide between them, and not of a bonded gate stack.", "check_against_measurements": "This method missed its check: for six elements, differences between mean shifts were 0.32 V off, where 0.25 was allowed and predicting no change gives 0.44. That supports a large change's direction, and not its size. The other quantities are unchecked. No measured shift was compared for Na. No measured shift was compared for Tc.", "limits": "There is no silicon channel, gate metal or fixed charge, and the layer was put at the interface by hand. The potentials have no explicit long-range electrostatics. PET-MAD's energies favour large dipoles more than r²SCAN's do, so it probably exaggerates differences between layers. The slab's free faces can set its gap. The melt's height is fixed by an assumed volume for each oxide, which the added thickness mostly repeats.", "note": "This is one small glass. Its step scatters from glass to glass by 0.6 to 1.2 V, depending on the layer, so only the mean of many is a prediction. A state's shares are as the DFT code divides it among the atoms, and another division would give other shares.", "zero_of_the_shifts": "The blank only adds HfO₂ to HfO₂, which should shift nothing, yet its vacuum step lies 0.26 ± 0.05 V from that of the stack with no layer, for an unknown cause. So the zero of these shifts is unsure by about that much, and those from the blank were mostly more negative than the measured ones.", "left_out_of_the_mean_because": "the gap was under 0.2 eV", "r2SCAN": {"vacuum_step_hafnia_less_silica_eV": -0.383, "slab_gap_eV": 0.024, "highest_filled_state_shares": {"Si": 0.0, "O": 0.96, "Hf": 0.04, "Tc": 0.0, "Na": 0.0}, "lowest_empty_state_shares": {"Si": 0.01, "O": 0.48, "Hf": 0.0, "Tc": 0.5, "Na": 0.0}, "threshold_shift_V": -1.311, "largest_force_left_eV_per_angstrom": 0.716, "dopants": {"Na": {"effective_coordination_number": 3.92, "oxygen_bond_angstrom": 2.463, "share_of_its_oxygens_on_Si": 0.3, "share_of_its_oxygens_on_Hf": 0.3}, "Tc": {"effective_coordination_number": 3.98, "oxygen_bond_angstrom": 1.726, "share_of_its_oxygens_on_Si": 0.28, "share_of_its_oxygens_on_Hf": 0.16}}, "Si_O_Si_bridges": 44, "oxygens_on_one_Si": 9, "O_O_bonds": 0}, "structure_from_the_learned_potentials": {"cell_angstrom": [10.5, 10.5, 32.0], "elements": "Si O O O O O Si O O O O O Si Si O Si O O O Si O O O Si O Si Si Si O O Si Si O Si Si Si O O O Si Si O Si O O Si O O O O O Si O Si O O O O Si O Si O Si O O O O O O O O O O O O O O O Hf Hf O O O O O Hf Hf Hf Hf O O O O O O O Hf O Hf Hf O Hf O Hf Hf O O O O O Hf O O O O O O Hf O O O Hf O O Hf Hf O Hf O O Hf O Hf Hf O Hf O O O O O O Hf Hf O O O Tc Tc O O Na O O O O O O O O O O O Tc Tc O O O O O Tc Na Tc O", "tags": "110111110011111110000100100001110110001000001000001010101010001011100111111222121221212111212211212222212221112112122112121111122212212211122211111111111111111111111111111111", "positions_angstrom": [[10.04, 2.934, 11.731], [1.386, 5.275, 13.321], [5.498, 1.942, 8.063], [6.296, 5.481, 13.636], [8.485, 2.244, 12.002], [3.56, 7.832, 10.256], [2.486, 6.77, 9.687], [4.415, 3.238, 15.105], [8.62, 5.064, 6.963], [3.021, 6.167, 8.269], [3.889, 1.473, 12.762], [7.023, 4.182, 11.085], [4.942, 8.407, 10.823], [6.989, 2.788, 11.944], [7.032, 7.942, 13.933], [9.14, 5.33, 16.476], [8.026, 6.453, 11.966], [2.45, 4.68, 6.06], [6.457, 4.384, 8.292], [3.416, 8.642, 6.524], [3.221, 0.674, 7.703], [8.286, 5.885, 9.466], [1.993, 8.897, 7.32], [6.089, 3.212, 7.24], [10.263, 4.822, 15.41], [8.752, 9.887, 7.585], [2.376, 6.126, 6.754], [6.188, 8.374, 8.075], [5.011, 3.895, 6.237], [3.748, 1.468, 10.147], [2.117, 4.594, 12.0], [4.647, 0.967, 11.384], [9.232, 0.253, 6.285], [8.276, 5.211, 10.92], [0.587, 4.169, 14.199], [0.744, 7.982, 7.846], [3.233, 3.182, 8.055], [9.786, 8.64, 7.757], [4.201, 0.387, 20.364], [7.53, 5.58, 8.079], [8.826, 3.444, 6.864], [0.48, 1.343, 7.903], [0.002, 1.269, 6.343], [3.533, 9.895, 5.493], [2.262, 5.614, 10.786], [3.462, 3.5, 6.456], [7.404, 2.807, 6.393], [4.726, 8.61, 7.457], [8.807, 0.345, 8.904], [3.287, 2.171, 5.549], [10.278, 1.945, 17.819], [3.953, 1.818, 8.604], [1.259, 0.808, 13.268], [2.821, 0.724, 6.096], [1.352, 3.216, 11.77], [9.991, 2.781, 5.936], [6.094, 1.61, 11.227], [9.069, 2.975, 8.406], [6.706, 6.806, 12.813], [6.768, 6.92, 7.657], [9.789, 1.638, 8.963], [0.836, 6.633, 6.916], [7.942, 7.762, 15.265], [7.237, 9.408, 7.411], [4.689, 9.86, 11.51], [10.334, 1.912, 10.441], [10.072, 3.182, 13.457], [3.229, 7.18, 5.843], [1.272, 0.677, 5.582], [9.668, 4.465, 11.199], [6.128, 3.073, 13.288], [6.069, 8.555, 9.678], [4.212, 5.115, 19.004], [0.72, 5.466, 21.785], [9.934, 9.554, 18.098], [10.074, 5.314, 26.457], [2.017, 5.319, 26.497], [7.585, 3.571, 24.689], [2.518, 1.86, 21.391], [0.869, 0.064, 26.077], [6.714, 0.474, 21.628], [10.111, 3.563, 24.5], [2.018, 8.813, 26.497], [8.841, 7.32, 20.977], [4.819, 5.325, 26.438], [0.03, 0.011, 22.383], [3.449, 8.818, 24.962], [9.868, 3.316, 22.164], [2.57, 5.392, 21.035], [3.714, 8.9, 22.883], [4.82, 1.825, 26.44], [1.53, 0.25, 20.756], [10.111, 7.065, 24.501], [4.86, 7.07, 24.48], [3.853, 1.57, 22.774], [1.478, 6.524, 19.387], [8.702, 5.321, 24.985], [6.325, 3.277, 18.8], [8.702, 1.821, 24.984], [0.869, 7.066, 26.079], [7.587, 7.073, 24.689], [6.11, 0.073, 26.072], [4.819, 8.822, 26.436], [5.032, 10.399, 22.432], [0.871, 3.565, 26.079], [2.331, 0.065, 24.679], [4.859, 3.568, 24.484], [2.328, 0.349, 18.214], [9.523, 7.943, 14.864], [3.407, 5.46, 22.825], [6.112, 3.572, 26.072], [7.358, 8.893, 16.232], [2.106, 5.318, 16.991], [7.259, 5.323, 26.501], [6.121, 8.55, 22.143], [2.334, 3.568, 24.682], [10.074, 8.821, 26.456], [8.018, 9.756, 17.955], [3.65, 7.002, 20.738], [2.021, 1.814, 26.496], [5.059, 0.214, 17.568], [6.112, 7.073, 26.069], [8.868, 5.256, 22.816], [3.987, 5.761, 14.561], [4.698, 7.1, 22.369], [8.753, 2.784, 18.861], [2.686, 3.51, 20.427], [3.45, 1.818, 24.965], [7.262, 1.824, 26.507], [7.583, 0.074, 24.69], [7.732, 5.673, 21.133], [7.259, 8.824, 26.502], [3.45, 5.32, 24.964], [7.741, 9.34, 21.237], [2.331, 7.068, 24.677], [8.701, 8.824, 24.983], [0.912, 8.708, 22.365], [8.943, 8.984, 22.905], [6.029, 5.684, 21.917], [4.858, 0.071, 24.483], [10.079, 1.815, 26.453], [10.11, 0.061, 24.497], [10.262, 7.163, 22.424], [0.283, 0.537, 19.149], [1.553, 9.006, 14.448], [6.921, 5.954, 19.111], [3.679, 4.196, 12.486], [2.549, 1.617, 13.984], [10.44, 9.317, 14.078], [10.131, 9.239, 12.433], [8.585, 4.084, 17.28], [9.446, 2.23, 15.708], [0.999, 2.024, 22.613], [9.963, 6.382, 17.443], [8.958, 1.759, 22.851], [1.755, 3.084, 14.763], [7.807, 1.137, 18.366], [5.689, 5.049, 16.704], [5.476, 7.379, 11.95], [7.124, 8.904, 19.386], [9.731, 0.179, 14.841], [1.09, 7.542, 9.382], [1.809, 8.021, 17.037], [5.766, 4.848, 18.382], [4.781, 4.405, 13.944], [7.974, 6.246, 15.83], [3.861, 8.598, 18.711], [3.096, 0.632, 15.235], [8.46, 3.911, 20.587], [9.48, 10.326, 20.647], [1.263, 6.581, 17.694], [5.275, 9.682, 15.42], [3.883, 10.262, 18.727], [10.249, 2.325, 20.279]]}, "structure_after_r2SCAN": {"cell_angstrom": [10.5, 10.5, 32.0], "elements": "Si O O O O O Si O O O O O Si Si O Si O O O Si O O O Si O Si Si Si O O Si Si O Si Si Si O O O Si Si O Si O O Si O O O O O Si O Si O O O O Si O Si O Si O O O O O O O O O O O O O O O Hf Hf O O O O O Hf Hf Hf Hf O O O O O O O Hf O Hf Hf O Hf O Hf Hf O O O O O Hf O O O O O O Hf O O O Hf O O Hf Hf O Hf O O Hf O Hf Hf O Hf O O O O O O Hf Hf O O O Tc Tc O O Na O O O O O O O O O O O Tc Tc O O O O O Tc Na Tc O", "tags": "110111110011111110000100100001110110001000001000001010101010001011100111111222121221212111212211212222212221112112122112121111122212212211122211111111111111111111111111111111", "positions_angstrom": [[10.121, 2.925, 11.702], [1.512, 5.08, 13.408], [5.498, 1.942, 8.063], [6.49, 5.438, 13.621], [8.533, 2.308, 12.012], [3.691, 7.729, 10.324], [2.531, 6.778, 9.709], [4.573, 3.442, 15.152], [8.62, 5.064, 6.963], [3.021, 6.167, 8.269], [4.102, 1.47, 12.796], [7.08, 4.233, 11.057], [5.053, 8.38, 10.879], [7.048, 2.823, 11.87], [7.322, 7.794, 14.172], [9.574, 5.2, 16.662], [8.149, 6.49, 11.977], [2.45, 4.68, 6.06], [6.457, 4.384, 8.292], [3.416, 8.642, 6.524], [3.221, 0.674, 7.703], [8.327, 5.893, 9.451], [1.993, 8.897, 7.32], [6.089, 3.212, 7.24], [10.455, 4.404, 15.519], [8.752, 9.887, 7.585], [2.376, 6.126, 6.754], [6.188, 8.374, 8.075], [5.011, 3.895, 6.237], [3.795, 1.49, 10.158], [2.195, 4.562, 11.986], [4.744, 0.961, 11.344], [9.232, 0.253, 6.285], [8.35, 5.251, 10.926], [0.763, 3.902, 14.224], [0.744, 7.982, 7.846], [3.233, 3.182, 8.055], [9.786, 8.64, 7.757], [4.318, 0.246, 20.919], [7.53, 5.58, 8.079], [8.826, 3.444, 6.864], [0.48, 1.343, 7.903], [0.002, 1.269, 6.343], [3.533, 9.895, 5.493], [2.262, 5.657, 10.833], [3.462, 3.5, 6.456], [7.404, 2.807, 6.393], [4.726, 8.61, 7.457], [8.807, 0.345, 8.904], [3.287, 2.171, 5.549], [10.592, 1.859, 18.417], [3.953, 1.818, 8.604], [1.63, 0.548, 13.255], [2.821, 0.724, 6.096], [1.424, 3.226, 11.627], [9.991, 2.781, 5.936], [6.178, 1.631, 11.158], [9.069, 2.975, 8.406], [6.896, 6.848, 12.93], [6.768, 6.92, 7.657], [9.789, 1.638, 8.963], [0.836, 6.633, 6.916], [8.16, 7.629, 15.553], [7.237, 9.408, 7.411], [4.746, 9.866, 11.445], [10.333, 1.874, 10.441], [10.286, 2.95, 13.405], [3.229, 7.18, 5.843], [1.272, 0.677, 5.582], [9.726, 4.48, 11.236], [6.138, 3.089, 13.202], [6.124, 8.503, 9.681], [4.429, 4.818, 19.476], [0.791, 5.435, 22.138], [9.984, 9.446, 18.536], [10.197, 5.09, 27.04], [2.14, 5.095, 27.079], [7.708, 3.347, 25.271], [2.615, 1.667, 21.973], [0.992, -0.16, 26.66], [6.822, 0.251, 22.233], [10.234, 3.339, 25.082], [2.141, 8.589, 27.079], [8.879, 7.124, 21.574], [4.942, 5.101, 27.021], [0.118, -0.192, 22.955], [3.572, 8.594, 25.544], [9.907, 3.068, 22.704], [2.658, 5.176, 21.582], [3.826, 8.666, 23.471], [4.943, 1.601, 27.022], [1.624, 0.082, 21.298], [10.234, 6.841, 25.083], [4.983, 6.846, 25.062], [3.925, 1.333, 23.365], [1.889, 5.952, 19.434], [8.825, 5.097, 25.567], [6.73, 3.416, 18.747], [8.824, 1.597, 25.566], [0.992, 6.842, 26.661], [7.71, 6.849, 25.271], [6.233, -0.151, 26.654], [4.942, 8.598, 27.018], [5.138, 10.179, 23.016], [0.994, 3.341, 26.661], [2.454, -0.159, 25.261], [4.982, 3.344, 25.066], [2.46, 0.005, 18.788], [9.73, 8.018, 15.165], [3.444, 5.238, 23.384], [6.234, 3.348, 26.654], [7.521, 8.6, 16.647], [2.554, 4.832, 16.998], [7.382, 5.099, 27.084], [6.182, 8.31, 22.58], [2.456, 3.344, 25.264], [10.197, 8.597, 27.038], [8.08, 9.68, 18.366], [3.774, 6.739, 21.252], [2.144, 1.59, 27.079], [5.2, -0.031, 18.128], [6.234, 6.849, 26.651], [9.004, 5.012, 23.391], [4.184, 5.895, 14.367], [4.784, 6.874, 22.929], [8.982, 2.746, 19.324], [2.806, 3.297, 20.991], [3.573, 1.594, 25.547], [7.384, 1.6, 27.089], [7.706, -0.15, 25.272], [7.812, 5.454, 21.785], [7.382, 8.6, 27.085], [3.572, 5.096, 25.546], [7.829, 9.121, 21.745], [2.454, 6.844, 25.26], [8.824, 8.6, 25.565], [1.009, 8.526, 22.938], [9.024, 8.795, 23.468], [6.137, 5.441, 22.618], [4.981, -0.153, 25.066], [10.202, 1.591, 27.035], [10.232, -0.163, 25.08], [10.327, 7.01, 22.996], [0.345, 0.353, 19.721], [1.825, 8.664, 14.429], [6.967, 5.949, 19.82], [3.774, 4.174, 12.419], [2.836, 1.386, 14.072], [10.747, 9.249, 14.322], [10.191, 9.316, 12.749], [9.143, 4.179, 17.777], [10.183, 2.11, 16.293], [1.071, 1.846, 23.156], [10.65, 6.328, 17.242], [9.038, 1.536, 23.42], [1.933, 2.814, 14.785], [8.072, 1.066, 18.874], [5.803, 5.689, 17.224], [5.686, 7.511, 12.09], [7.264, 8.842, 19.83], [10.441, 0.179, 15.197], [1.153, 7.584, 9.386], [2.739, 7.56, 17.279], [5.966, 4.972, 18.783], [4.908, 4.449, 13.85], [8.382, 6.069, 15.993], [4.115, 8.365, 19.386], [3.478, 0.462, 15.309], [8.498, 3.737, 21.079], [9.594, 10.092, 21.213], [1.889, 6.163, 17.755], [4.922, 8.49, 16.548], [4.043, 10.026, 19.321], [10.285, 2.116, 20.847]]}, "run_times": ["melt and quench of 2 cells with the learned potential PET-MAD, 64 runs (174 atoms): 2,402 to 5,936 s each on 4 vCPUs (AMD EPYC, Intel Xeon).", "r²SCAN relaxation, 128 runs (174 atoms): 200 to 1,229 s each on 16 vCPUs (AMD EPYC, Intel Xeon).", "HSE06 single point, 3 runs (174 atoms): 1,116 to 1,695 s each on 16 vCPUs (Intel Xeon)."]}